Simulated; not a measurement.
{"material": "amorphous Ti₀.₆Be₀.₄O₁.₆ on monolayer WS₂", "family": "amorphous insulators on monolayer channels", "design": {"channel": "WS2", "host": "Ti", "guest": "Be", "share": 0.4, "nitrogen": 0}, "what": "one cell of amorphous Ti₀.₆Be₀.₄O₁.₆", "formula": "Be18Ti27O72", "method": "Quenched from the melt with the learned potential PET-MAD, which also gave the vibrations, and relaxed with its cell in r²SCAN (our DFT code). The gap with vibrations is from one snapshot, so its difference from the gap at rest is noisy. A gap is at Γ. It passes over one filled level for every 20 anions, and up to as many empty ones that are spread over fewer than ten atoms. The optical permittivity is from r²SCAN in VASP.", "check_against_measurements": {"summary": "This method failed its check, against 20 barriers for holes by photoemission on MoS₂ and WS₂ of one or more layers. A change of insulator was 1.31 eV off (root mean square), where 0.5 was allowed and predicting no change gives 1.28. The values were 1.0 eV off, and the worst, one each of TiO₂ and ZnO, 2.5 eV. Three changes of channel on silica were 0.95 eV off, against 0.57. Six conduction edges by internal photoemission were from 0.4 eV too low to 1.4 eV too high. These figures are from before hydrogen was tethered to the anions in the melt. The channel's gap, which the barrier for electrons subtracts, is unchecked, as are the density, the permittivity and the bonds.", "properties": {}}, "caveats": ["By our own rule, a cell is partly crystallised if its cations' strongest Bragg peak is over half a perfect crystal's. Glassy ones have 0.15 to 0.4 of it, and some lie between.", "The hybrid's gaps of these glasses can miss those of real films by about 2 eV either way. Silica's is 9.9 eV against a measured 8.9 (Afanas'ev and Stesmans, 2000)."], "quench_ps": 15.0, "partly_crystallised": false, "density_g_cm3": 3.106, "optical_permittivity_zz": 3.888, "gap_ev": {"r2scan": 3.553, "hse06": 4.783, "dielectric_dependent_pbe0": 5.626, "dielectric_dependent_pbe0_with_vibrations": 5.311}, "cations": {"Be": {"anions_around": 3.667, "median_bond_angstrom": 1.606}, "Ti": {"anions_around": 5.37, "median_bond_angstrom": 1.922}}, "largest_force_left_ev_angstrom": 0.044, "structure_from_learned_potential": {"lattice_angstrom": [[11.194, 0.0, 0.0], [0.0, 11.194, 0.0], [0.0, 0.0, 11.194]], "sites_fractional": [["O", 0.31, 0.9404, 0.1207], ["Be", 0.3143, 0.136, 0.9267], ["O", 0.5033, 0.8776, 0.3474], ["O", 0.9226, 0.444, 0.9399], ["Ti", 0.1605, 0.6793, 0.8931], ["O", 0.8312, 0.1999, 0.4595], ["Ti", 0.6292, 0.9296, 0.6645], ["Ti", 0.1428, 0.0661, 0.5821], ["Ti", 0.8084, 0.0774, 0.0868], ["O", 0.414, 0.3782, 0.9244], ["O", 0.1281, 0.6507, 0.319], ["Be", 0.8839, 0.0776, 0.7188], ["O", 0.1498, 0.9626, 0.4407], ["Ti", 0.902, 0.8506, 0.2447], ["O", 0.845, 0.4541, 0.724], ["O", 0.6035, 0.5108, 0.6895], ["Be", 0.1556, 0.3204, 0.628], ["Ti", 0.2997, 0.8551, 0.684], ["O", 0.8849, 0.7623, 0.8439], ["Ti", 0.7848, 0.7319, 0.4897], ["O", 0.9241, 0.1741, 0.0303], ["O", 0.1787, 0.0909, 0.9169], ["O", 0.5619, 0.1038, 0.6545], ["O", 0.7509, 0.9078, 0.3201], ["O", 0.342, 0.9726, 0.5491], ["Ti", 0.1024, 0.7895, 0.4146], ["O", 0.3902, 0.2431, 0.4875], ["O", 0.1796, 0.7731, 0.564], ["Ti", 0.3561, 0.5245, 0.9885], ["O", 0.9134, 0.6993, 0.2161], ["O", 0.1329, 0.315, 0.0234], ["Ti", 0.3556, 0.4144, 0.4984], ["O", 0.0361, 0.4907, 0.1779], ["O", 0.1044, 0.8495, 0.9132], ["O", 0.9197, 0.057, 0.2731], ["O", 0.2887, 0.4418, 0.3579], ["O", 0.2265, 0.1983, 0.6443], ["Be", 0.3, 0.0758, 0.1614], ["Ti", 0.296, 0.6099, 0.3522], ["O", 0.5919, 0.317, 0.088], ["O", 0.3159, 0.6012, 0.5097], ["Ti", 0.4128, 0.1883, 0.6605], ["Ti", 0.768, 0.084, 0.3481], ["Ti", 0.5497, 0.4309, 0.8291], ["O", 0.369, 0.4647, 0.1316], ["Be", 0.619, 0.2784, 0.2235], ["Be", 0.4325, 0.9717, 0.8321], ["Ti", 0.0868, 0.1688, 0.0298], ["O", 0.5139, 0.5788, 0.9331], ["O", 0.8129, 0.2099, 0.7204], ["O", 0.8935, 0.9236, 0.0856], ["O", 0.0588, 0.5982, 0.758], ["Be", 0.7448, 0.7494, 0.8613], ["O", 0.078, 0.1691, 0.4289], ["O", 0.51, 0.4663, 0.4734], ["Ti", 0.0791, 0.0563, 0.3116], ["Be", 0.9723, 0.2096, 0.5198], ["O", 0.463, 0.8932, 0.711], ["O", 0.2963, 0.6973, 0.9965], ["O", 0.3546, 0.1642, 0.0572], ["O", 0.1509, 0.1099, 0.1722], ["Be", 0.7916, 0.3336, 0.7796], ["Be", 0.4782, 0.7642, 0.2672], ["O", 0.64, 0.0584, 0.444], ["Be", 0.7522, 0.3436, 0.4357], ["Ti", 0.9366, 0.4731, 0.5774], ["O", 0.7043, 0.6314, 0.3927], ["O", 0.201, 0.513, 0.9295], ["O", 0.6772, 0.8602, 0.798], ["O", 0.7741, 0.0123, 0.6427], ["Ti", 0.9452, 0.8863, 0.9236], ["O", 0.0223, 0.329, 0.5901], ["Ti", 0.379, 0.8482, 0.0208], ["O", 0.265, 0.6992, 0.7503], ["Ti", 0.1773, 0.6062, 0.6253], ["Be", 0.5734, 0.416, 0.5905], ["O", 0.6747, 0.3471, 0.8528], ["O", 0.4748, 0.2579, 0.259], ["O", 0.9333, 0.7948, 0.4355], ["O", 0.6568, 0.8348, 0.5292], ["O", 0.6739, 0.3737, 0.3185], ["Ti", 0.6023, 0.6635, 0.049], ["O", 0.7121, 0.0296, 0.9792], ["Be", 0.7328, 0.5584, 0.7112], ["Be", 0.6431, 0.9115, 0.9398], ["O", 0.6429, 0.5711, 0.1694], ["Be", 0.0183, 0.6098, 0.239], ["O", 0.2329, 0.4353, 0.6236], ["Be", 0.4018, 0.1963, 0.3556], ["O", 0.4583, 0.632, 0.3098], ["O", 0.1705, 0.9606, 0.7092], ["O", 0.2878, 0.7939, 0.3482], ["O", 0.3351, 0.0806, 0.3071], ["Ti", 0.9128, 0.5814, 0.8514], ["O", 0.9915, 0.0982, 0.619], ["O", 0.3927, 0.1149, 0.8123], ["Ti", 0.4394, 0.3071, 0.0999], ["O", 0.0638, 0.8816, 0.2668], ["O", 0.0511, 0.582, 0.5276], ["O", 0.023, 0.6372, 0.9789], ["O", 0.8092, 0.6403, 0.6143], ["Ti", 0.35, 0.9369, 0.3924], ["O", 0.3089, 0.9026, 0.8622], ["O", 0.5049, 0.9297, 0.9467], ["Be", 0.628, 0.9161, 0.404], ["O", 0.668, 0.3203, 0.5529], ["O", 0.71, 0.1537, 0.2138], ["Be", 0.1788, 0.961, 0.8563], ["O", 0.8518, 0.438, 0.4567], ["O", 0.697, 0.7838, 0.9965], ["O", 0.9303, 0.0103, 0.834], ["Ti", 0.7094, 0.1671, 0.5958], ["O", 0.7417, 0.6086, 0.8456], ["Ti", 0.6039, 0.5275, 0.3272], ["Ti", 0.0587, 0.4658, 0.0272], ["O", 0.4663, 0.3379, 0.6863], ["O", 0.4911, 0.7623, 0.1251]]}, "structure_after_r2scan": {"lattice_angstrom": [[11.23, 0.048, 0.061], [0.048, 11.057, -0.072], [0.061, -0.072, 11.223]], "sites_fractional": [["O", 0.3075, 0.9393, 0.1201], ["Be", 0.3126, 0.1384, 0.9276], ["O", 0.5032, 0.876, 0.3478], ["O", 0.923, 0.4384, 0.932], ["Ti", 0.1594, 0.6782, 0.892], ["O", 0.8328, 0.1987, 0.4624], ["Ti", 0.6299, 0.9308, 0.6659], ["Ti", 0.1441, 0.0656, 0.5821], ["Ti", 0.8073, 0.0792, 0.0879], ["O", 0.4141, 0.376, 0.9245], ["O", 0.1293, 0.6455, 0.3156], ["Be", 0.8847, 0.0784, 0.719], ["O", 0.153, 0.9612, 0.4389], ["Ti", 0.9028, 0.8503, 0.2451], ["O", 0.843, 0.4561, 0.7217], ["O", 0.6032, 0.5148, 0.6897], ["Be", 0.1541, 0.3214, 0.6279], ["Ti", 0.3015, 0.854, 0.6836], ["O", 0.8847, 0.7641, 0.8443], ["Ti", 0.7863, 0.7326, 0.4893], ["O", 0.9248, 0.177, 0.0368], ["O", 0.1791, 0.0895, 0.9189], ["O", 0.5638, 0.1056, 0.6583], ["O", 0.7507, 0.9067, 0.3211], ["O", 0.3418, 0.9753, 0.5492], ["Ti", 0.104, 0.7873, 0.4119], ["O", 0.3933, 0.2402, 0.4892], ["O", 0.1815, 0.7735, 0.5611], ["Ti", 0.3535, 0.5216, 0.9877], ["O", 0.9146, 0.697, 0.2171], ["O", 0.1369, 0.315, 0.0221], ["Ti", 0.3568, 0.4154, 0.4983], ["O", 0.0281, 0.4854, 0.1753], ["O", 0.1033, 0.8493, 0.9117], ["O", 0.9204, 0.0556, 0.2781], ["O", 0.2924, 0.4342, 0.3563], ["O", 0.2252, 0.1992, 0.6444], ["Be", 0.2994, 0.0768, 0.1615], ["Ti", 0.2976, 0.6041, 0.3466], ["O", 0.5931, 0.3161, 0.0894], ["O", 0.314, 0.5995, 0.5047], ["Ti", 0.4125, 0.1885, 0.6605], ["Ti", 0.7675, 0.0828, 0.3507], ["Ti", 0.5489, 0.4335, 0.8273], ["O", 0.3662, 0.4661, 0.132], ["Be", 0.6185, 0.276, 0.2247], ["Be", 0.4309, 0.9726, 0.8317], ["Ti", 0.0866, 0.1692, 0.0324], ["O", 0.5117, 0.5796, 0.9339], ["O", 0.814, 0.2117, 0.7232], ["O", 0.8929, 0.9247, 0.087], ["O", 0.0575, 0.5994, 0.757], ["Be", 0.745, 0.7526, 0.8636], ["O", 0.0795, 0.1691, 0.4311], ["O", 0.5105, 0.4673, 0.4747], ["Ti", 0.0799, 0.0553, 0.3124], ["Be", 0.9731, 0.2088, 0.5219], ["O", 0.4636, 0.8931, 0.7096], ["O", 0.2945, 0.6976, 0.9926], ["O", 0.3544, 0.1645, 0.0581], ["O", 0.1511, 0.1115, 0.1742], ["Be", 0.794, 0.3372, 0.7828], ["Be", 0.4741, 0.7631, 0.2662], ["O", 0.6395, 0.0591, 0.4472], ["Be", 0.7544, 0.3432, 0.4367], ["Ti", 0.935, 0.4753, 0.5753], ["O", 0.7061, 0.6314, 0.3921], ["O", 0.199, 0.5114, 0.9286], ["O", 0.6776, 0.8632, 0.7991], ["O", 0.7762, 0.0118, 0.6423], ["Ti", 0.9448, 0.8896, 0.9238], ["O", 0.0215, 0.3299, 0.5915], ["Ti", 0.3789, 0.8479, 0.0185], ["O", 0.2629, 0.6976, 0.7485], ["Ti", 0.1759, 0.6072, 0.6227], ["Be", 0.5733, 0.4182, 0.5909], ["O", 0.6745, 0.3515, 0.8541], ["O", 0.4757, 0.2583, 0.2607], ["O", 0.9347, 0.7951, 0.4354], ["O", 0.6561, 0.8353, 0.5287], ["O", 0.6755, 0.3717, 0.3199], ["Ti", 0.6032, 0.6629, 0.0479], ["O", 0.7115, 0.0339, 0.9793], ["Be", 0.7326, 0.5604, 0.7118], ["Be", 0.6413, 0.9158, 0.9409], ["O", 0.6444, 0.5705, 0.1679], ["Be", 0.0179, 0.6052, 0.2396], ["O", 0.2316, 0.4359, 0.6226], ["Be", 0.4033, 0.1952, 0.3569], ["O", 0.4599, 0.629, 0.3088], ["O", 0.1718, 0.9602, 0.7096], ["O", 0.2903, 0.7902, 0.3439], ["O", 0.3361, 0.0804, 0.3066], ["Ti", 0.9122, 0.5817, 0.8501], ["O", 0.992, 0.0967, 0.6199], ["O", 0.3903, 0.1163, 0.8121], ["Ti", 0.4411, 0.3068, 0.1028], ["O", 0.0651, 0.879, 0.2662], ["O", 0.0499, 0.5832, 0.5264], ["O", 0.02, 0.6357, 0.9782], ["O", 0.8086, 0.6422, 0.6142], ["Ti", 0.3488, 0.9365, 0.3926], ["O", 0.3093, 0.9016, 0.8607], ["O", 0.5033, 0.9329, 0.9458], ["Be", 0.6268, 0.9147, 0.405], ["O", 0.6703, 0.3227, 0.5538], ["O", 0.7095, 0.1522, 0.2164], ["Be", 0.179, 0.9596, 0.856], ["O", 0.8545, 0.4384, 0.4527], ["O", 0.6949, 0.7876, 0.9974], ["O", 0.9308, 0.015, 0.8353], ["Ti", 0.7113, 0.1682, 0.5992], ["O", 0.7412, 0.6105, 0.8468], ["Ti", 0.6062, 0.5269, 0.3259], ["Ti", 0.0543, 0.4638, 0.0241], ["O", 0.4664, 0.3402, 0.686], ["O", 0.4881, 0.7601, 0.1243]]}, "run_times": ["r²SCAN and HSE06 on the channel in our DFT code, 2 runs (3 to 12 atoms): 22 to 28 s each on 16 vCPUs (AMD EPYC, Intel Xeon).", "melt, quench and vibrations of the glass with PET-MAD, 6 runs (117 atoms): 2,431 to 4,009 s each on 4 vCPUs (AMD EPYC).", "r²SCAN relaxation of the glass in our DFT code, 6 runs (117 atoms): 171 to 417 s each on 16 vCPUs (AMD EPYC).", "levels of the glass in our DFT code, once with HSE06 and twice with dielectric-dependent PBE0, 6 runs (117 atoms): 434 to 1,098 s each on 16 vCPUs (AMD EPYC, Intel Xeon).", "melt and quench of the film with PET-MAD, 16 runs (142 atoms): 2,211 to 3,028 s each on 4 vCPUs (AMD EPYC).", "relaxation of the sheet on the film with PET-MAD and D3, 16 runs (178 atoms): 366 to 1,260 s each on 4 vCPUs (AMD EPYC, Intel Xeon).", "r²SCAN+rVV10 relaxation of the stack in our DFT code, 16 runs (178 atoms): 61 to 103 s each on 16 vCPUs (AMD EPYC, Intel Xeon)."]}